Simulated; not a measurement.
{"formula": "Y2Mg17", "space_group": "R-3m", "property": "surface energy and work function", "of": {"face": "(1 0 -1 1)", "terminations": ["Mg, with 2 Mg at 1.13 Å, Y at 1.30 Å, 2 Mg at 1.49 Å, Mg at 2.59 Å and Mg at 3.05 Å beneath it as cut", "2 Mg, with Y at 0.17 Å, 2 Mg at 0.36 Å, Mg at 1.46 Å and Mg at 1.93 Å beneath it as cut"]}, "method": {"name": "r²SCAN on a slab", "program": "dft", "known_error": "In our r²SCAN tests, work functions were 0.2 eV too low on average and up to 0.7 (37 faces of 16 crystals), and five elements' mean surface energies within 21% of measurement; compounds' are untested."}, "notes": ["The surface stress is rough: in our test on one face of a metal, it went from 0.8 to 1.9 N/m with the mesh and the thickness.", "The cut breaks 18.5 Mg–Mg (2.90 to 3.11 Å) and 18.5 Y–Mg (3.55 to 4.01 Å) bonds per nm², for the two new faces together.", "The slab's two sides differ, so its energy and stress are their means, and any pair of numbers is in the order of the terminations.", "The slab is bare and stoichiometric. A learned potential (PET-OMat) chose its cut and starting positions, from which r²SCAN relaxed it, with its middle held. A reconstruction may have been missed, and no other thickness was tried."], "values": {"mean_surface_energy_J_per_m2": 0.82, "work_function_eV": [3.66, 3.61], "mean_tensile_surface_stress_averaged_over_directions_N_per_m": 0.5, "outer_atoms_move_out_from_slab_middle_A": [{"Mg": -0.03}, {"Mg": 0.05}]}, "structure": {"cell": {"a": 10.183, "c": 15.167}, "sites": [["Y", "6c", 0, 0, 0.3295], ["Mg", "6c", 0, 0, 0.0992], ["Mg", "9d", 0.5, 0, 0.5], ["Mg", "18f", 0.3044, 0, 0], ["Mg", "18h", 0.1628, 0.8372, 0.4855]], "relaxed_in": "r²SCAN", "starting_structure": "a calculated one from the Alexandria database", "slab": {"atoms": 38, "thickness_A": 15.2, "surface_cell": {"a": 7.75, "b": 7.75, "gamma": 97.9}}}, "ground_state": {"method": "r²SCAN", "program": "dft", "energy_above_hull_meV_per_atom": 14, "magnetic_order": "none"}, "notes_on_the_results": {"notes": ["Another cut of this face gives 0.82 J/m²."]}, "run_times": {"this_property": ["The learned potential PET-OMat, first guess at the structure, which DFT may not use (19 atoms): 10 s on 4 vCPUs (AMD EPYC).", "The learned potential PET-OMat, screening and relaxations of candidate slabs, 3 runs (at most 112 atoms): from 2.6 min (1 face) to 5.1 min (12 faces) on 16 vCPUs (AMD EPYC), summing to 11 min.", "r²SCAN relaxation in a fixed cell, 7 runs (cell with vacuum): from 75 s (38 atoms, 20 k-points, 4 steps) to 2.9 min (76 atoms, 10 k-points, 5 steps) on 16 vCPUs (Intel Xeon), summing to 12 min.", "r²SCAN single point, 12 runs: from 30 s (19 atoms, 441 k-points) to 2.4 min (76 atoms, 21 k-points, cell with vacuum) on 16 vCPUs (Intel Xeon), summing to 15 min.", "Together these used 10 vCPU-hours.", "These runs were for 7 cuts of its faces together."]}}